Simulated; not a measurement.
{"formula": "Zr4N5", "space_group": "C2/m", "property": "surface energy and work function", "of": {"face": "(3 1 -2)", "termination": "N, with Zr4N3 at 0.28 Å beneath it as cut"}, "method": {"name": "r²SCAN on a slab", "program": "dft", "known_error": "In our r²SCAN tests, work functions were 0.2 eV too low on average and up to 0.7 (37 faces of 16 crystals), and five elements' mean surface energies within 21% of measurement; compounds' are untested."}, "notes": ["The surface stress is rough: in our test on one face of a metal, it went from 0.8 to 1.9 N/m with the mesh and the thickness.", "The cut breaks 25.3 Zr–Zr (3.16 to 3.41 Å) and 15.6 Zr–N (2.19 to 2.29 Å) bonds per nm², for the two new faces together.", "The slab is bare and stoichiometric. A learned potential (PET-OMat) chose its cut and starting positions, from which r²SCAN relaxed it. A reconstruction may have been missed, and no other thickness was tried."], "structure": {"cell": {"a": 10.78, "b": 3.224, "c": 8.121, "beta": 122.56}, "sites": [["Zr", "4i", 0.2327, 0, 0.3178], ["Zr", "4i", 0.4151, 0, 0.1161], ["N", "2a", 0, 0, 0], ["N", "4i", 0.1975, 0, 0.8112], ["N", "4i", 0.3757, 0, 0.6233]], "relaxed_in": "r²SCAN", "starting_structure": "a calculated one from the Open Quantum Materials Database", "slab": {"atoms": 45, "thickness_A": 11.6, "surface_cell": {"a": 7.1, "b": 7.24, "gamma": 92.6}}}, "values": {"surface_energy_J_per_m2": 1.36, "work_function_eV": 2.51, "tensile_surface_stress_averaged_over_directions_N_per_m": 2.7, "outer_atoms_move_out_from_slab_middle_A": {"N": 0.11}}, "ground_state": {"method": "r²SCAN", "program": "dft", "energy_above_hull_meV_per_atom": 0, "magnetic_order": "none"}, "run_times": {"this_property": ["The learned potential PET-OMat, first guess at the structure, which DFT may not use (9 atoms): 17 s on 4 vCPUs (AMD EPYC).", "The learned potential PET-OMat, screening and relaxations of candidate slabs, 3 runs (at most 112 atoms): from 48 s (1 face) to 2.4 min (16 faces) on 16 vCPUs, summing to 4.1 min.", "r²SCAN relaxation in a fixed cell (36 atoms, 36 k-points, cell with vacuum, 6 steps): 42 s on 16 vCPUs (AMD EPYC).", "r²SCAN single point, 2 runs: 31 s (36 atoms, 85 k-points, cell with vacuum) and 40 s (9 atoms, 2,040 k-points) on 16 vCPUs.", "r²SCAN single point, 2 runs (9 atoms): 51 s (1,785 k-points) and 53 s (1,856 k-points) on 4 vCPUs.", "r²SCAN relaxation in a fixed cell (45 atoms, 36 k-points, cell with vacuum, 7 steps): 40 s on 16 vCPUs (AMD EPYC).", "r²SCAN relaxation in a fixed cell (45 atoms, 30 k-points, cell with vacuum, 7 steps): 5 s on one H100 GPU.", "r²SCAN single point, 2 runs (45 atoms, cell with vacuum): 34 s (64 k-points) and 37 s (68 k-points) on 16 vCPUs (AMD EPYC).", "Together these used 2.2 vCPU-hours and 5 s of an H100.", "These runs were for 3 cuts of its faces together."]}}